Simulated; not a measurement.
{"reaction": "[As(C₆H₄O₂)(OH)] ⇌ [AsO(C₆H₄O₂)]⁻ + H⁺", "what": "Loss of a proton from As(III) with 1 × catecholate, at a net charge of 0", "ligand": {"name": "catecholate", "as_a_neutral_molecule": "C₆H₆O₂", "SMILES_without_its_movable_protons,_and_with_its_donors_numbered": "[O-:1]c1ccccc1[O-:2]"}, "about": "An equilibrium in water at 25 °C and infinite dilution, of the sort that decides what wet etches, cleans and polishes dissolve and keep in solution. A complex here has one central atom, and is given in its lowest form found, with whatever number of bound waters that has. Ions and ligands are crossed to fill series, so many of these species would really precipitate, polymerise or react further, or form too slowly to be seen, and none of that is considered.", "series": ["Loss of a proton from M(III) with 1 × catecholate, at a net charge of 0", "Loss of a proton from As(III) with 1 × L, at a net charge of 0", "Loss of a proton from As(III) with n × catecholate, at a net charge of 0", "Loss of a proton from As(III) with 1 × catecholate, at a net charge of q"], "method": {"solvent": "There are two models of the water, both inside a continuum. The fuller one gives each solute 12 explicit outer waters, beyond any that are bound to its centre. The other has no outer waters. The continuum has no hydrogen bonds, and hydrates small or highly charged ions too weakly, so without outer waters a reaction that neutralises charge is often too favourable by many powers of ten.", "structures": "The learned potential OrbMol-v2, with a cheap continuum and corrections from DFT, searched the number of bound waters, the donors, the protons' places, the shape and the conformation. The lowest forms were then relaxed in B3LYP-D4 by PySCF, in C-PCM water with SMD's radii, with def2-SVP on H to F, def2-TZVP on heavier atoms (less the main groups' f functions), and diffuse functions on N, chalcogens and halogens. They were ranked by their free energy in ωB97M-V, the main method, less 8 kJ/mol for each bound water, which is our estimate of its gain from outer waters. The lowest was given outer waters, as were any close second and any likely form with one or two more bound waters, which may last only among outer ones. The lowest of those was then taken, by that method and the potential's vibrations, or by DFT's own where those were in doubt. It's used in every method. The model with no outer waters uses the form from which that cluster was begun, which needn't be its own lowest. Except under its clusters, a species is described below as it is with no outer waters.", "outer_waters": "The learned potential searched about 250 arrangements of the outer waters on that form, and B3LYP-D4 relaxed the whole of the likeliest cluster in which the solute keeps its protons and ligands. Its vibrations are from one-sided differences of DFT's forces, less the potential's estimate of their anharmonic error. A solute X has the chemical potential of X(H₂O)₁₂, less that of (H₂O)₁₂ at a twelfth of the liquid's concentration. One minimum so stands for the liquid's many arrangements. Bound waters may come off as it relaxes, which leaves more than 12 outer ones, and those further ones are subtracted at water's own chemical potential. The solute's conformation isn't searched again among the waters, so it may keep an inner hydrogen bond that they would really open. A free ligand, or an ion with only water's ligands, usually has the mean of two or three independent searches. Any CCSD(T) value with outer waters is ωB97M-V's, plus what CCSD(T) changes in the reaction without them, in which each proton is for this counted as H₃O⁺ less H₂O. There is none if a species has another form among the waters.", "free_energies": "All methods share the terms for nuclear motion: a rigid rotor with B3LYP-D4's unscaled harmonic vibrations, from differences of its forces, with Grimme's free-rotor entropy for modes under about 100 cm⁻¹. Small imaginary wavenumbers, which waters' nearly free turns often give, count as real. The terms include the spin's multiplicity and the symmetry number, which for a complex and its clusters is that of its donors on the nearest ideal polyhedron, halved if it's chiral and its ligand isn't. A linear complex has the whole molecule's, if that is larger. Other forms, conformers and orbital degeneracy aren't counted. Solutes are at 1 mol/L, and water is the pure liquid.", "energies": "Final energies are single points by PySCF, in the def2-TZVPD basis with density fitting, in SMD's continuum of water at 25 °C, with SMD18's radii for Br and I and at least 2 Å for each metal. Elements past Kr have def2's scalar-relativistic core potentials, and there is no other relativity, no spin–orbit coupling and no counterpoise correction. The second continuum is C-PCM, with 1.2 times the van der Waals radii (1.32 Å for H, and at least 2.4 Å for metals) and no surface tensions. The values in a vacuum are on the same structures. There most ions with two or more negative charges don't bind their last electrons, which only the basis holds in. CCSD(T) is a composite estimate of its basis limit in a vacuum, with ωB97M-V's solvation energy added: Hartree–Fock in quadruple zeta, MP2's correlation extrapolated from triple and quadruple zeta (both by PySCF), and Psi4's DLPNO-CCSD(T) less its local MP2 in triple zeta, with its normal cut-offs, but for a tight one on pairs and looser ones on triples. The bases are jun-cc-pV(n+d)Z for H, B to F and Al to Cl, cc-pwCVnZ for the d block, and aug-cc-pwCVnZ less its highest diffuse shell for the heavier p block, with core potentials from Cu on. The d block's outer cores and the heavier p block's d shells are correlated, and other cores are frozen. On 14 small reactions of ours, the local approximation was 0.014 eV (0.6% of their mean size) from canonical CCSD(T) on average, and at most 0.04 eV (3%), and bound every complex a little too weakly.", "water": "With outer waters, a water molecule's chemical potential is the step from (H₂O)₁₂ to (H₂O)₁₃, by the means of about 16 searches of each. Without them, it's that of one molecule in the continuum, at 55.34 mol/L.", "protons": "With outer waters, the proton's chemical potential is calculated, as the step from (H₂O)₁₂ to H⁺(H₂O)₁₂. Without them it isn't calculated: its hydration free energy is −1112.5 kJ/mol, which Tissandier and colleagues derived from measurements (as given by Kelly, Cramer and Truhlar, J. Phys. Chem. B 111, 408).", "properties": "Charges, spins and Wiberg's bond orders are of ωB97M-V's orbitals in SMD, in intrinsic atomic orbitals that are built on the free atoms' Hartree–Fock orbitals. The frontier levels are that calculation's too, where the lowest empty one is often a diffuse state, and the dipole is about the centre of mass.", "tests": "Of 464 species that were searched again with twice the starts, 13 came out over 14 kJ/mol lower with outer waters, which is 2.5 powers of ten in a constant, and 13 as much higher. The largest fall was 25 kJ/mol. Of 925 searches of outer waters on ions that had several, 1 ended over 25 kJ/mol above their middle one, or the lower of two. Such a stray is left out, but wouldn't be noticed in a complex with a ligand, which nearly always has only one. In 189 reactions with no outer waters, ωB97M-V/def2-QZVPPD was 2.9 kJ/mol from the main method on average (4.2% of their free energies' mean size). In 189 reactions with no outer waters, ωB97M-V by Psi4 was 0.9 kJ/mol from the main method on average (1.3% of their free energies' mean size).", "runs": "The runs below include those on rival forms, whose warnings needn't apply to the forms that are used."}, "results": [{"model": "with 12 outer waters", "equation": "[As(C₆H₄O₂)(OH)] ⇌ [AsO(C₆H₄O₂)]⁻ + H⁺", "known_error": "Against 183 pKa values of complexes and oxoacids that were measured, or follow from measured constants, ωB97M-V's values with 12 outer waters were 1.6 powers of ten off on average (26% of their mean size), with a mean error of −0.3. The other methods' average misses were: PBE0-D3(BJ) 2.2, r²SCAN-D4 2.6, CCSD(T) 2.1 (on 81). Between like-charged cases that differ only in the ion or the ligand, the 1548 changes were off by 55% of their measured mean size, and 90% of the 1221 of a power of ten or more had the right sign. Within one oxidation state, the 563 changes were off by 80% of their measured mean size, and 85% of the 362 of a power of ten or more had the right sign. The check of ωB97M-V, whose marks were 2 powers of ten, 50% and 85%, was missed. For the 50 with this case's charges, the mean error was −1.0, with a standard deviation of 2.2. For the 3 with this ion, the mean error was +0.2. Too few have this ligand to give an error for those.", "scatter": "Independent searches of one solute's outer waters scatter by about 6 kJ/mol, which here is a standard deviation of about 1.4 in the value.", "pKa": {"ωB97M-V": 6.2, "PBE0-D3(BJ)": 4.7, "r²SCAN-D4": 3.6, "CCSD(T)": 5.1}, "agreement": "The 4 methods agree in sign, and span 2.6, or 42% of ωB97M-V's value. They share the structures and the model of the water, whose errors aren't in that spread."}, {"model": "with no outer waters", "equation": "[As(C₆H₄O₂)(OH)] ⇌ [AsO(C₆H₄O₂)]⁻ + H⁺", "known_error": "Against 184 pKa values of complexes and oxoacids that were measured, or follow from measured constants, ωB97M-V's values with no outer waters were 3.7 powers of ten off on average (61% of their mean size), with a mean error of −1.6. The other methods' average misses were: PBE0-D3(BJ) 3.7, r²SCAN-D4 3.6, LC-ωPBE-D3(BJ) 3.8, CCSD(T) 4.3 (on 98). Between like-charged cases that differ only in the ion or the ligand, the 1583 changes were off by 91% of their measured mean size, and 87% of the 1256 of a power of ten or more had the right sign. Within one oxidation state, the 564 changes were off by 118% of their measured mean size, and 85% of the 363 of a power of ten or more had the right sign. The check of ωB97M-V, whose marks were 2 powers of ten, 50% and 85%, was missed. For the 51 with this case's charges, the mean error was −1.4, with a standard deviation of 3.9. For the 3 with this ion, the mean error was +1.4. Too few have this ligand to give an error for those.", "pKa": {"ωB97M-V": 10.3, "PBE0-D3(BJ)": 12.0, "r²SCAN-D4": 10.2, "LC-ωPBE-D3(BJ)": 12.7, "CCSD(T)": 10.9}, "agreement": "The 5 methods agree in sign, and span 2.5, or 24% of ωB97M-V's value. They share the structures and the model of the water, whose errors aren't in that spread.", "in_another_continuum": {"ωB97M-V in C-PCM": 9.8}}], "free_energy's_parts_kJ_per_mol": {"ωB97M-V energy in a vacuum": 1409.7, "ωB97M-V SMD solvation": -191.5, "the protons' cited hydration": -1112.5, "B3LYP-D4 nuclear motion, with spin and symmetry": -47.1, "total with no outer waters": 58.6, "ωB97M-V change to the model with outer waters": -23.4, "total with 12 outer waters": 35.2}, "species": [{"species": "[As(C₆H₄O₂)(OH)]", "spin": "singlet", "coordination_number": 3, "shape": "trigonal pyramidal", "bonds_to_the_centre": [{"donor": "phenolic O of C₆H₄O₂", "B3LYP-D4_lengths_Å": [1.851, 1.852], "ωB97M-V_bond_orders": [0.73, 0.73]}, {"donor": "OH", "B3LYP-D4_lengths_Å": [1.81], "ωB97M-V_bond_orders": [0.82]}], "ωB97M-V_charges_e": {"As": 1.41, "C₆H₄O₂": -0.98, "OH": -0.43}, "most_positive_proton": {"on": "O", "ωB97M-V_charge_e": 0.417, "B3LYP-D4_bond_length_Å": 0.973}, "ωB97M-V_levels_eV": {"highest filled": -8.299, "lowest empty": 1.122}, "ωB97M-V_dipole_D": 4.29, "ωB97M-V_SMD_solvation_energy_kJ_per_mol": -65.5, "CCSD_T1_diagnostic": 0.0143, "B3LYP-D4_zero_point_energy_kJ_per_mol": 264.4, "symmetry_number": 1, "searched": {"relaxations by the learned potential": 176, "constitutions ranked by DFT": 12, "forms that DFT began to relax": 8}, "other_forms": [{"form": "[As(C₆H₅O₂)(OH)₂]", "spin": "singlet", "shape": "trigonal pyramidal", "donors": {"phenolic O of C₆H₅O₂": 1, "OH": 2}, "the_ligands'_movable_protons_are_on": {"phenolic O": 1}, "free_energy_above_it_with_no_outer_waters_kJ_per_mol": {"ωB97M-V": 22.5, "PBE0-D3(BJ)": 20.7, "r²SCAN-D4": 19.9, "LC-ωPBE-D3(BJ)": 24.6}}], "B3LYP-D4_harmonic_wavenumbers_cm⁻¹": "90 103 174 243 278 312 339 360 458 566 572 574 593 643 672 752 761 815 865 875 957 989 1001 1035 1107 1147 1186 1264 1283 1378 1485 1505 1643 1645 3184 3194 3204 3208 3752", "B3LYP-D4_atoms_Å": "As 0.000 0.000 0.000; O 0.228 1.825 0.216; C 0.098 2.193 1.528; C 0.314 3.480 2.008; C 0.130 3.722 3.378; C -0.260 2.690 4.240; C -0.476 1.392 3.752; C -0.295 1.157 2.393; O -0.488 -0.055 1.786; H 0.617 4.275 1.323; H 0.293 4.728 3.771; H -0.399 2.892 5.304; H -0.781 0.577 4.412; O 1.737 -0.420 0.292; H 2.018 -1.089 -0.357", "its_clusters_with_outer_waters": [{"hydrogen_bonds_given_to_the_outer_waters": 1, "hydrogen_bonds_taken_from_them": 4, "ωB97M-V_charge_on_them_e": -0.12, "B3LYP-D4_bonds_to_the_centre_Å": {"phenolic O of C₆H₄O₂": [1.85, 1.868], "OH": [1.796]}, "ωB97M-V_chemical_potential_less_that_with_no_outer_waters_kJ_per_mol": 17.3}], "the_first_cluster's_B3LYP-D4_atoms_Å": "As 0.000 0.000 0.000; O 0.346 1.615 0.832; C -0.016 1.575 2.155; C 0.312 2.555 3.086; C -0.126 2.387 4.409; C -0.871 1.262 4.779; C -1.199 0.276 3.836; C -0.765 0.447 2.526; O -1.014 -0.436 1.507; H 0.896 3.426 2.781; H 0.123 3.146 5.154; H -1.204 1.145 5.813; H -1.777 -0.609 4.108; O 1.534 -0.711 0.608; H 1.747 -1.609 0.216; O 2.261 -3.152 -0.186; H 1.389 -3.509 -0.483; H 2.342 -3.442 0.751; O 3.943 0.588 0.306; H 3.645 1.484 0.013; H 3.086 0.138 0.484; O 4.800 0.347 2.901; H 4.826 1.213 3.335; H 4.570 0.539 1.957; O 4.008 -1.477 -1.651; H 4.136 -0.726 -1.031; H 3.489 -2.130 -1.135; O 2.078 -3.540 2.555; H 2.306 -2.652 2.940; H 2.411 -4.204 3.177; O 2.596 2.896 -0.397; H 2.323 2.690 -1.324; H 1.836 2.588 0.135; O -0.344 -3.868 -0.665; H -0.557 -3.703 0.286; H -0.569 -4.797 -0.821; O 1.789 2.217 -2.942; H 0.850 2.433 -3.047; H 1.837 1.231 -3.036; O 1.954 -0.500 -3.175; H 2.110 -0.770 -4.092; H 2.724 -0.862 -2.664; O -0.634 -3.189 2.002; H -0.728 -2.220 1.884; H 0.310 -3.330 2.252; O 2.354 -0.949 3.281; H 3.241 -0.521 3.253; H 1.967 -0.739 2.404; O -2.122 -3.659 4.299; H -1.585 -3.311 5.027; H -1.579 -3.497 3.492"}, {"species": "[AsO(C₆H₄O₂)]⁻", "spin": "singlet", "coordination_number": 3, "shape": "trigonal pyramidal", "bonds_to_the_centre": [{"donor": "phenolic O of C₆H₄O₂", "B3LYP-D4_lengths_Å": [1.934, 1.934], "ωB97M-V_bond_orders": [0.6, 0.6]}, {"donor": "O", "B3LYP-D4_lengths_Å": [1.681], "ωB97M-V_bond_orders": [1.23]}], "ωB97M-V_charges_e": {"As": 1.27, "C₆H₄O₂": -1.15, "O": -1.12}, "ωB97M-V_levels_eV": {"highest filled": -7.795, "lowest empty": 1.321}, "ωB97M-V_dipole_D": 6.62, "ωB97M-V_SMD_solvation_energy_kJ_per_mol": -257.1, "CCSD_T1_diagnostic": 0.0173, "B3LYP-D4_zero_point_energy_kJ_per_mol": 234.4, "symmetry_number": 1, "searched": {"relaxations by the learned potential": 176, "constitutions ranked by DFT": 15, "forms that DFT began to relax": 9}, "other_forms": [{"form": "[AsO(C₆H₅O₂)(OH)]⁻", "spin": "singlet", "shape": "trigonal pyramidal", "donors": {"phenolic O of C₆H₅O₂": 1, "O": 1, "OH": 1}, "the_ligands'_movable_protons_are_on": {"phenolic O": 1}, "free_energy_above_it_with_no_outer_waters_kJ_per_mol": {"ωB97M-V": 14.2, "PBE0-D3(BJ)": 12.7, "r²SCAN-D4": 13.5, "LC-ωPBE-D3(BJ)": 14.2}}, {"form": "[As(C₆H₄O₂)(OH)₂]⁻", "spin": "singlet", "shape": "seesaw", "donors": {"phenolic O of C₆H₄O₂": 2, "OH": 2}, "free_energy_above_it_with_no_outer_waters_kJ_per_mol": {"ωB97M-V": 16.2, "PBE0-D3(BJ)": 14.3, "r²SCAN-D4": 11.0, "LC-ωPBE-D3(BJ)": 20.3}}], "B3LYP-D4_harmonic_wavenumbers_cm⁻¹": "67 155 241 245 269 308 350 460 533 539 574 618 619 752 756 801 828 865 868 946 989 1038 1107 1145 1203 1268 1281 1374 1478 1507 1632 1633 3174 3184 3192 3198", "B3LYP-D4_atoms_Å": "As 0.000 0.000 0.000; O 0.327 1.153 -1.518; C -0.096 0.584 -2.676; C -0.129 1.246 -3.903; C -0.574 0.558 -5.044; C -0.986 -0.775 -4.950; C -0.959 -1.443 -3.715; C -0.511 -0.764 -2.581; O -0.432 -1.320 -1.345; H 0.194 2.288 -3.962; H -0.597 1.073 -6.007; H -1.332 -1.306 -5.841; H -1.278 -2.484 -3.628; O -1.537 0.504 0.458", "forms_compared_with_outer_waters": {"about": "Each is from its own search, and as DFT left it. Their free energies are by ωB97M-V and the learned potential's vibrations, and are unsure by about 10 kJ/mol. ", "forms": [{"form": "[AsO(C₆H₄O₂)]⁻", "spin": "singlet", "shape": "trigonal pyramidal", "donors": {"phenolic O of C₆H₄O₂": 2, "O": 1}, "free_energy_kJ_per_mol": 0}, {"form": "[AsO(C₆H₅O₂)(OH)]⁻", "spin": "singlet", "shape": "trigonal pyramidal", "donors": {"phenolic O of C₆H₅O₂": 1, "O": 1, "OH": 1}, "the_ligands'_movable_protons_are_on": {"phenolic O": 1}, "free_energy_kJ_per_mol": 19}]}, "its_clusters_with_outer_waters": [{"hydrogen_bonds_given_to_the_outer_waters": 0, "hydrogen_bonds_taken_from_them": 5, "ωB97M-V_charge_on_them_e": -0.39, "B3LYP-D4_bonds_to_the_centre_Å": {"phenolic O of C₆H₄O₂": [1.913, 1.913], "O": [1.705]}, "ωB97M-V_chemical_potential_less_that_with_no_outer_waters_kJ_per_mol": -13.2}], "the_first_cluster's_B3LYP-D4_atoms_Å": "As 0.000 0.000 0.000; O 0.308 0.525 -1.813; C -0.766 0.224 -2.597; C -0.955 0.718 -3.886; C -2.112 0.347 -4.590; C -3.059 -0.500 -4.006; C -2.871 -0.992 -2.704; C -1.723 -0.626 -2.006; O -1.435 -1.029 -0.737; H -0.208 1.381 -4.327; H -2.269 0.727 -5.602; H -3.956 -0.783 -4.561; H -3.606 -1.648 -2.233; O -0.892 1.358 0.516; O -4.177 4.636 1.525; H -3.376 4.909 1.017; H -4.480 3.828 1.055; O -1.804 5.104 0.123; H -1.975 4.384 -0.524; H -1.241 4.659 0.798; O 3.150 2.716 0.385; H 2.834 3.064 1.257; H 4.006 3.146 0.238; O -2.351 2.740 -1.242; H -2.158 2.428 -2.139; H -1.776 2.186 -0.637; O -6.098 0.215 -1.146; H -6.780 0.683 -1.649; H -5.598 0.930 -0.681; O -2.807 3.402 3.525; H -3.032 3.699 4.419; H -3.375 3.926 2.899; O 2.141 3.664 2.752; H 2.294 3.043 3.481; H 1.166 3.611 2.566; O -4.644 2.169 0.169; H -3.915 2.375 -0.464; H -4.171 1.688 0.892; O -3.056 1.004 2.110; H -2.233 1.097 1.562; H -3.007 1.737 2.761; O 1.327 3.169 -1.688; H 0.927 2.282 -1.790; H 1.972 3.051 -0.955; O -3.555 -1.571 1.040; H -2.837 -1.440 0.385; H -3.525 -0.749 1.566; O -0.448 3.528 2.021; H -1.179 3.497 2.677; H -0.545 2.692 1.489"}], "run_times": ["a search by a learned potential (OrbMol-v2, with a cheap continuum), with single points and forces by B3LYP-D4 in C-PCM water in PySCF, 2 runs (20 to 21 atoms): 462 to 497 s each on 8 vCPUs (AMD EPYC).", "relaxation of the likeliest forms by B3LYP-D4 in C-PCM water, in PySCF, 2 runs (20 to 21 atoms): 454 to 752 s each on 8 vCPUs (AMD EPYC).", "a search by a learned potential (OrbMol-v2, with a cheap continuum), with single points by B3LYP-D4 in C-PCM water in PySCF (3 atoms): 18 s on 8 vCPUs (AMD EPYC).", "relaxation of the likeliest forms by B3LYP-D4 in C-PCM water, in PySCF (3 atoms): 17 s on 4 vCPUs (AMD EPYC).", "vibrations by B3LYP-D4 in C-PCM water, in PySCF (3 atoms): 5 s on 4 vCPUs (AMD EPYC).", "def2-TZVPD single points in PySCF, in four functionals in SMD water, and in ωB97M-V also in C-PCM and a vacuum, 9 runs (3 to 18 atoms): 11 to 779 s each on 4 vCPUs (AMD EPYC, Intel Xeon).", "vibrations by B3LYP-D4 in C-PCM water, in PySCF, 5 runs (14 to 18 atoms): 168 to 339 s each on 16 vCPUs (AMD EPYC).", "a search for forms with more bound waters by a learned potential (OrbMol-v2, with a cheap continuum), with single points by B3LYP-D4 in C-PCM water in PySCF, 2 runs (18 to 20 atoms): 45 to 62 s each on 8 vCPUs (AMD EPYC).", "a search of outer waters by a learned potential (OrbMol-v2, with a cheap continuum), 4 runs (50 to 54 atoms): 991 to 1,524 s each on 32 vCPUs (AMD EPYC, Intel Xeon).", "relaxation with outer waters by B3LYP-D4 in C-PCM water, in PySCF, 4 runs (50 to 54 atoms): 1,009 to 1,264 s each on 16 vCPUs (AMD EPYC).", "def2-TZVPD single points in PySCF, in three functionals in SMD water, 3 runs (51 to 54 atoms): 643 to 838 s each on 32 vCPUs (AMD EPYC).", "vibrations with outer waters by B3LYP-D4 in C-PCM water, in PySCF, 4 runs (50 to 51 atoms): 1,501 to 2,399 s each on 32 vCPUs (AMD EPYC).", "def2-TZVPD single points in PySCF, in three functionals in SMD water (50 atoms): 1,296 s on 16 vCPUs (AMD EPYC)."]}